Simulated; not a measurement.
{"formula": "MnThSe3", "space_group": "Cmcm", "property": "lattice thermal conductivity", "of": {"temperature_K": 600}, "method": {"name": "the phonons' Boltzmann equation with three-phonon, four-phonon and isotope scattering but none by spins, and wave-like tunnelling between branches, on forces from r²SCAN", "program": "The DFT code, phono3py 4.13 and FourPhonon 1.3, with our own scripts for the force constants", "known_error": "In our tests near 300 K, some in PBEsol, crystals that were too anharmonic for this method or had imaginary modes came out at 0.3 to 4 times the measured value."}, "notes": ["An element's sites are numbered in the order in which the structure lists them.", "Wavevectors q are in the reciprocal axes of the conventional cell. After ≡ comes the shortest equivalent one.", "The vibrations are calculated without spin–orbit coupling, which can shift them with such heavy atoms.", "The remaining notes are on the crystal's structure and ground state.", "A non-collinear magnetic order, of which none was calculated, may be lower.", "r²SCAN can choose the wrong magnetic order, or give one to a crystal that really has none."], "caution": "Some of these results are doubtful; see the notes after them.", "values": {"conductivity_W_per_m_K": null}, "structure": {"cell": {"a": 4.056, "b": 12.742, "c": 9.34}, "sites": [["Mn", "4a", 0, 0, 0], ["Th", "4c", 0, 0.2502, 0.25], ["Se", "4c", 0, 0.9177, 0.25], ["Se", "8f", 0, 0.3566, 0.5586]], "relaxed_in": "r²SCAN", "starting_structure": "a measured one from the Crystallography Open Database"}, "ground_state": {"method": "r²SCAN", "program": "dft", "energy_above_hull_meV_per_atom": 6, "magnetic_order": "antiferromagnetic"}, "notes_on_the_results": {"notes": ["The conductivity isn't settled, since at 600 K the calculated widths of its phonons are on average 16.1% of their frequencies, counting none as over 100%, and we trust this perturbation theory only up to 8%. Without four-phonon scattering, whose calculated rates are unsure once they are so high, the mean width would be 9.8%. The fitted force constants give no imaginary phonon.", "The solution itself came to 0.64 W/(m K), as a mean over directions. That and the figures below may be far off, and count as no values. In our tests, crystals that were too anharmonic mostly came out at 0.4 to 0.9 times their measured conductivities, but CuI at 4 times. The force constants were fitted to the forces in 64 randomly displaced supercells, with Born charges found by perturbation theory with PBEsol+U, on the crystal as relaxed in that, with a U of 3.9 eV on Mn.", "By direction, the solution came to 0.61 W/(m K) along a, 0.47 along b and 0.86 along c.", "The forces are those of the antiferromagnetic state that was calculated, at 0 K. Its spins then have less symmetry than the crystal, so the fit averages the force constants over their domains, and misses the harmonic forces by 0.3%. Heat that the spins carry is left out, and so is their scattering of phonons. That scattering would lower the lattice's part, above all where the spins are disordered. In our test at 300 K, MnF₂, MnO and MnTe, and NiO and Fe₂O₃ with a U, came out at 0.7 to 1.4 times their measured conductivities, but Cr₂O₃ at 3.4 times.", "The heat capacity is 1.70 MJ/(m³ K). In displacements as large as classical thermal motion's, the cubic forces are 25% of the harmonic ones. The strongest bonds set that figure, which says little of a loosely held atom. Over all the modes, most of which carry little heat, the phonons' widths are on average 16.1% of their frequencies, and would be 9.8% without four-phonon scattering. Four-phonon collisions make 24% of the scattering of those that carry the heat.", "Half of the heat is carried by phonons below 36 cm⁻¹, and nine tenths below 142, in a spectrum that reaches 252. Half is carried by free paths of over 5.5 nm, in modes that hold 0.75% of the heat capacity. Half is carried by phonons that are faster than 2.0 km/s, and half by those that live longer than 2.3 ps. These medians follow whichever modes still carry the heat, so more scattering can raise them.", "By frequency, in steps of 20 cm⁻¹ from zero, the shares of the heat are 18, 36, 12, 7, 7, 4, 5, 4 and 2%, with 5% above 180. By branch, counted from the lowest at each wavevector, the first 6 carry 17, 22, 25, 2, 1 and 2%, and the other 24 together 31%.", "These are the 8 modes with the largest shares of the heat on this mesh of 1,050 wavevectors, each with its number of equivalent wavevectors, its frequency, speed and lifetime, and their joint share: branch 3 at q = (0, 0, 1/7), ×2, 22 cm⁻¹, 4.2 km/s, 16 ps, 4.2%; branch 3 at q = (0, 1/5, 1/7), ×4, 29 cm⁻¹, 3.9 km/s, 10 ps, 4.0%; branch 3 at q = (1/15, 0, 1/7), ×4, 32 cm⁻¹, 4.2 km/s, 8.0 ps, 3.7%; branch 3 at q = (0, 1/5, 0), ×2, 18 cm⁻¹, 3.4 km/s, 16 ps, 2.8%; branch 3 at q = (1/15, 0, 0), ×2, 24 cm⁻¹, 4.3 km/s, 8.8 ps, 2.6%; branch 1 at q = (1/15, 1/5, 0), ×4, 16 cm⁻¹, 2.0 km/s, 20 ps, 2.2%; branch 2 at q = (1/15, 0, 0), ×2, 13 cm⁻¹, 2.3 km/s, 23 ps, 1.9%; branch 2 at q = (0, 0, 1/7), ×2, 12 cm⁻¹, 2.3 km/s, 24 ps, 1.9%. The modes nearest Γ also stand for the longer waves that the mesh misses, so their shares, and those of the lowest frequencies, depend on the mesh. The four-phonon rates are sampled at random, so the lifetime and share of a mode that is scattered mostly that way can be far off.", "It would be 26% higher without four-phonon scattering, the same with one isotope of each element, and the same by relaxation times. Tunnelling between modes gives 39% of it, or 0.25 W/(m K), which is left out of the shares of the heat above. Our own correction for the longest sound waves, which phono3py's mesh samples poorly, gives 8% of the conductivity. In grains of 100 nm, whose walls scatter every phonon, it is 0.59 W/(m K), or 92% as much. That includes 0.25 W/(m K) of tunnelling, which was calculated again with the walls' scattering added to the modes' widths. Of the heat in those grains, tunnelling aside, half is carried below 42 cm⁻¹ and nine tenths below 149, and the lowest three branches carry 59%. With tunnelling, the conductivity within such a grain is 0.56 W/(m K) along a, 0.43 along b and 0.78 along c. Tunnelling isn't calculated again for the mean values without four-phonon scattering and with one isotope of each element, but is held at 0.25 W/(m K).", "By the fitted force constants, the lowest optical mode at Γ is 53 cm⁻¹, moving the atoms mostly along a, with 90% of its kinetic energy on Mn and 10% on Se (10% on Se2); and the lowest mode of the waves that double the cell, at the zone-boundary point q = (1, 0, 0) ≡ (0, 1, 0), is 38 cm⁻¹, moving the atoms mostly along a, with 61% of its kinetic energy on Th and 39% on Se (23% on Se2 and 16% on Se1). Under 40 cm⁻¹ the fit can be off by tens of cm⁻¹, and can hide a weak instability. A mode can be low because its atoms are heavy, so these shares needn't show which atom is held most loosely.", "At 600 K its phonons are strongly damped. Heat then also shifts their frequencies, which is left out, and can change the value by a third or more.", "A separate calculation of its harmonic spectrum, by frozen waves, found no imaginary mode at its own wavevectors.", "The remaining notes are on the crystal's structure and ground state.", "Without a U, the gap in r²SCAN of a compound with moments on an open d shell can be several times too narrow."]}, "run_times": {"this_property": ["Drawing of randomly displaced supercells: 2 s on 4 vCPUs (AMD EPYC).", "r²SCAN single point, 68 runs (spin-polarised): from 30 s (60 atoms, 4 k-points) to 3.7 min (100 atoms, 9 k-points) on 16 vCPUs, summing to 91 min.", "PBEsol+U single point (20 atoms, 20 k-points, spin-polarised): 36 s on 4 vCPUs (AMD EPYC).", "PBEsol+U single point, 2 runs (20 atoms, spin-polarised): 22 s (80 k-points) and 34 s (96 k-points) on 16 vCPUs (AMD EPYC).", "PBEsol+U relaxation (20 atoms, 40 k-points, spin-polarised, 6 steps): 32 s on 16 vCPUs (AMD EPYC).", "PBEsol+U single point with band energies, 3 runs (20 atoms, 80 k-points, spin-polarised): from 28 s (bands at 10 k-points) to 62 s (bands at 103 k-points) on 16 vCPUs (AMD EPYC), summing to 2.1 min.", "PBEsol+U DFPT permittivity and Born charges with their ground state (20 atoms, 48 k-points, further k-points of its own for the field's response, spin-polarised): 4.2 min on 16 vCPUs (AMD EPYC).", "phono3py and FourPhonon, phonon Boltzmann transport with three-phonon scattering and randomly sampled four-phonon processes, after a fit of force constants to given forces (10 atoms, 1,050 three-phonon q-points): 4.6 min on 16 vCPUs (AMD EPYC).", "Together these used 28 vCPU-hours."]}}